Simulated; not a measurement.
{"formula": "MgZr3Ni8", "space_group": "R3m", "property": "electric field gradients and quadrupole couplings", "method": {"name": "r²SCAN", "program": "our DFT code", "known_error": "In our tests on 74 crystals, 83 quadrupole couplings of various elements lay typically 10% from the measured ones, and within 25% four times in five, though small ones can be far off."}, "notes": ["The gradients are for atoms at rest. Vzz is the tensor's principal value of largest size. A coupling is the size of eQVzz/h, for the isotope's tabulated quadrupole moment Q (Stone, IAEA, INDC(NDS)-0833, 2021). A site's number counts its element's sites in the structure's order.", "The gradient at Ni1, Ni2, Ni3 and Ni4 is less sure than the known error says. In our repeats of gradients over 0.3 × 10²¹ V/m² that passed our other checks, our DFT code's and VASP's sizes differed by over a quarter at 17 of 48 sites of Ni and 12 of 44 of Ir, against 4% of all others."], "values": {"sites": {"Mg": {"Vzz_1e21_V_per_m2": 0.04, "asymmetry": 0.0, "Vzz_axis": "along c (towards a neighbouring Zr)", "isotope": "25Mg", "quadrupole_coupling_size_MHz": 0.205, "highest_NQR_line_MHz": 0.062}, "Zr1": {"Vzz_1e21_V_per_m2": 1.7, "asymmetry": 0.0, "isotope": "91Zr", "quadrupole_coupling_size_MHz": 7.24, "highest_NQR_line_MHz": 2.17}, "Zr2": {"Vzz_1e21_V_per_m2": -0.8, "asymmetry": 0.0, "isotope": "91Zr", "quadrupole_coupling_size_MHz": 3.4, "highest_NQR_line_MHz": 1.02}, "Zr3": {"Vzz_1e21_V_per_m2": -1.44, "asymmetry": 0.0, "isotope": "91Zr", "quadrupole_coupling_size_MHz": 6.13, "highest_NQR_line_MHz": 1.84}, "Ni1": {"Vzz_1e21_V_per_m2": -3.33, "asymmetry": 0.0, "isotope": "61Ni", "quadrupole_coupling_size_MHz": 13.1, "highest_NQR_line_MHz": 6.53}, "Ni2": {"Vzz_1e21_V_per_m2": -3.3, "asymmetry": 0.0, "isotope": "61Ni", "quadrupole_coupling_size_MHz": 12.9, "highest_NQR_line_MHz": 6.47}, "Ni3": {"Vzz_1e21_V_per_m2": -4.0, "asymmetry": 0.04, "isotope": "61Ni", "quadrupole_coupling_size_MHz": 15.7, "highest_NQR_line_MHz": 7.83}, "Ni4": {"Vzz_1e21_V_per_m2": -2.74, "asymmetry": 0.35, "isotope": "61Ni", "quadrupole_coupling_size_MHz": 10.7, "highest_NQR_line_MHz": 5.48}}}, "structure": {"cell": {"a": 4.845, "c": 23.833}, "sites": [["Mg", "3a", 0, 0, 0], ["Zr", "3a", 0, 0, 0.1225], ["Zr", "3a", 0, 0, 0.5074], ["Zr", "3a", 0, 0, 0.6341], ["Ni", "3a", 0, 0, 0.317], ["Ni", "3a", 0, 0, 0.8167], ["Ni", "9b", 0.165, 0.835, 0.4002], ["Ni", "9b", 0.1676, 0.8324, 0.899]], "relaxed_in": "r²SCAN", "starting_structure": "a calculated one from the Alexandria database"}, "ground_state": {"method": "r²SCAN", "program": "our DFT code", "energy_above_hull_meV_per_atom": 17, "magnetic_order": "none"}, "notes_on_the_results": {"notes": ["At Zr1, Zr2, Zr3, Ni1, Ni2, Ni3 and Ni4, a coarser mesh of k-points may change the gradient by up to a quarter, or by 0.04 × 10²¹ V/m² where it is small."]}, "run_times": {"this_property": ["Our DFT code, r²SCAN single point with electric field gradients (12 atoms, 1,323 k-points): 29 s on 16 vCPUs (AMD EPYC).", "Our DFT code, r²SCAN single point with electric field gradients (12 atoms, 500 k-points): 46 s on 4 vCPUs (AMD EPYC).", "Together these used 11 vCPU-minutes."]}}